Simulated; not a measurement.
{"material": "amorphous Si₇₅Al₁₅Zr₁₀ oxide", "family": "silicate glasses and oxynitrides", "design": {"base": "Si", "second": "Al", "second_percent": 15, "third": "Zr", "third_percent": 10, "fourth": null, "fourth_percent": 0, "nitrogen": 0}, "nominal_atomic_percent": {"Al": 5.13, "O": 65.81, "Si": 25.64, "Zr": 3.42}, "method": "One cell of this glass, which learned potentials quenched from the melt and DFT then relaxed. One cell's values scatter about the glass's. Springs kept the hot anions from pairing. So fast a quench leaves more disorder than a real glass has, and the composition may really crystallise or unmix. VASP then calculated the cells in r²SCAN+rVV10 at one k-point, without spin. A cell counts as relaxed if no force is over 0.15 eV/Å. A learned potential proposes how the ions follow a strain or a field, and directions in which it slides are pinned. That can leave one cell's modulus a fifth too high. The moduli are Voigt's averages, an upper bound. Neighbours are counted within 1.32 times the cation's usual distance to its three nearest anions, and their means are over the cations. The mean bond length averages each kind of bond's median. The formation energy is from the elements' crystals and molecules, whose runs had their own cutoff and k-meshes, with no correction. The electrons' responses are plain r²SCAN's. The spectrum is of independent electrons on a finer mesh, with the empty bands raised by HSE06's shift. Tauc's line is fitted where α is 30,000 to 200,000 per cm, and no gap is given where it ends well below the cells' lowest transitions. The index is at 633 nm, from ε∞ in a finite field, with that spectrum's dispersion.", "check_against_measurements": {"summary": "Against measurements on dense films and bulk glasses of oxides and oxynitrides, this method's mean error, and its root-mean-square error in a change, were: density 1% low and 5% (45 cases); Young's modulus 18% low and 21% (29 cases); index 1% high and 3% (34 cases); dielectric constant κ 3% low and 37% (76 cases); Tauc gap 13% low and 23% (31 cases, and 1 with no value). Over amorphous materials of all sorts, they were 1% high and 2% for 50 bond lengths, and 1% high and 13% for 53 coordination numbers. No formation energy or thermal conductivity was compared.", "properties": {"density": {"bar": "met", "least_change_taken_as_resolved": "12%"}, "Young's modulus": {"bar": "missed, with an error in a change of 21% (23% among films), against a bar of 11% and 64% for predicting no change", "least_change_taken_as_resolved": "26%"}, "refractive index": {"bar": "missed, with an error in a change of 4.1% among films, against a bar of 3.5% and 19% for predicting no change", "least_change_taken_as_resolved": "7%"}, "dielectric constant κ": {"bar": "missed, with an error in a change of 37% (45% among films), against a bar of 15% and 90% for predicting no change", "least_change_taken_as_resolved": "45%"}, "Tauc gap": {"bar": "missed, with an error in a change of 23%, against a bar of 9% and 39% for predicting no change", "least_change_taken_as_resolved": "26%"}, "mean bond length": {"bar": "missed, with an error in a change of 2.7% among films, against a bar of 2% and 22% for predicting no change", "least_change_taken_as_resolved": "4%"}, "mean coordination number": {"bar": "missed, with an error in a change of 13% (15% among films), against a bar of 10% and 69% for predicting no change", "least_change_taken_as_resolved": "17%"}}}, "atoms_in_the_cell": {"Al": 4, "O": 64, "Si": 25, "Zr": 4}, "density_g_per_cm3": 2.797, "youngs_modulus_gpa": 84.355, "mean_coordination": 4.242, "mean_bond_length_angstrom": 1.707, "formation_energy_ev_per_atom": -3.059, "static_dielectric_constant": 5.832, "refractive_index": 1.592, "tauc_gap_ev": 5.715, "bulk_modulus_gpa": 51.694, "shear_modulus_gpa": 34.346, "electronic_dielectric_constant": 2.497, "hse06_gap_between_levels_at_gamma_ev": 5.565, "failures": [], "structure_from_the_learned_potential": {"cubic_cell_side_angstrom": 10.96, "positions_angstrom": {"Al": [[3.738, 8.645, 2.329], [5.264, 7.979, 4.766], [7.157, 1.766, 9.916], [2.609, 7.759, 8.59]], "O": [[6.971, 8.303, 5.525], [9.038, 1.215, 3.271], [6.362, 4.383, 6.58], [10.46, 6.157, 2.452], [7.486, 6.024, 8.424], [10.91, 10.182, 7.576], [2.592, 9.369, 7.765], [1.716, 9.263, 5.27], [7.772, 9.788, 0.066], [6.294, 10.747, 5.211], [8.332, 10.351, 6.83], [7.556, 5.488, 0.084], [10.874, 2.36, 7.773], [1.333, 8.234, 9.672], [9.95, 3.868, 9.729], [8.794, 3.925, 7.401], [5.397, 10.394, 0.651], [6.155, 0.52, 9.311], [4.973, 5.359, 10.806], [4.427, 7.6, 1.159], [5.038, 9.261, 3.506], [0.567, 4.53, 0.827], [9.579, 8.25, 6.189], [3.481, 4.609, 2.614], [3.149, 10.154, 1.774], [5.185, 1.165, 3.256], [10.318, 9.949, 10.377], [8.26, 5.995, 5.909], [0.167, 8.411, 3.447], [9.459, 8.42, 1.456], [1.187, 4.403, 6.762], [5.974, 9.431, 7.608], [1.797, 0.37, 0.129], [4.139, 8.516, 5.916], [1.066, 6.669, 5.23], [0.042, 2.101, 0.406], [3.387, 0.18, 5.919], [8.909, 7.656, 9.986], [3.207, 5.249, 5.273], [5.135, 3.908, 4.199], [2.55, 2.239, 7.301], [2.826, 2.504, 4.633], [4.98, 2.242, 6.14], [7.104, 10.486, 2.642], [0.393, 1.651, 4.498], [1.938, 2.043, 2.307], [10.103, 10.439, 4.933], [1.523, 3.508, 9.426], [9.298, 3.841, 2.27], [7.399, 1.349, 0.781], [6.481, 3.347, 9.953], [3.586, 10.356, 9.921], [0.182, 0.152, 2.365], [7.294, 2.796, 4.601], [6.341, 7.614, 10.258], [8.596, 1.743, 8.975], [6.124, 3.65, 1.6], [3.995, 1.633, 0.715], [4.076, 7.619, 9.491], [8.664, 7.497, 3.766], [2.71, 7.713, 3.37], [2.45, 6.481, 7.504], [0.719, 4.039, 3.467], [5.16, 6.477, 3.976]], "Si": [[0.326, 3.511, 10.563], [10.392, 0.546, 3.783], [1.435, 2.631, 3.786], [4.851, 6.971, 10.742], [1.972, 5.727, 6.204], [6.286, 4.426, 0.132], [5.844, 10.704, 3.658], [1.448, 7.974, 4.32], [8.454, 7.471, 5.349], [1.323, 3.175, 7.813], [0.953, 1.097, 1.298], [10.734, 4.614, 2.25], [7.721, 5.075, 7.129], [9.2, 8.97, 10.928], [4.154, 5.223, 3.965], [6.929, 10.76, 1.055], [9.495, 2.927, 8.456], [6.894, 9.818, 6.388], [7.648, 6.656, 9.909], [2.988, 9.587, 6.213], [9.851, 9.861, 6.437], [6.005, 3.294, 5.434], [3.438, 1.784, 6.019], [9.926, 7.624, 2.751], [3.564, 0.058, 0.473]], "Zr": [[5.471, 9.729, 9.504], [4.275, 2.748, 2.313], [1.059, 10.059, 9.311], [7.855, 2.604, 2.679]]}}, "structure_relaxed_by_dft": {"cubic_cell_side_angstrom": 10.929, "positions_angstrom": {"Al": [[3.724, 8.638, 2.333], [5.268, 7.956, 4.752], [7.13, 1.759, 9.899], [2.592, 7.73, 8.57]], "O": [[6.963, 8.283, 5.519], [8.981, 1.187, 3.256], [6.31, 4.393, 6.571], [10.423, 6.161, 2.412], [7.466, 6.011, 8.403], [10.907, 10.158, 7.561], [2.602, 9.342, 7.752], [1.698, 9.216, 5.27], [7.734, 9.774, 0.027], [6.301, 10.726, 5.2], [8.324, 10.314, 6.842], [7.557, 5.485, 0.1], [10.835, 2.331, 7.75], [1.331, 8.214, 9.666], [9.911, 3.86, 9.692], [8.746, 3.888, 7.371], [5.366, 10.367, 0.666], [6.104, 0.532, 9.295], [4.969, 5.347, 10.791], [4.416, 7.614, 1.149], [5.02, 9.244, 3.508], [0.581, 4.524, 0.815], [9.57, 8.215, 6.183], [3.482, 4.61, 2.594], [3.131, 10.157, 1.803], [5.225, 1.174, 3.225], [10.299, 9.958, 10.358], [8.238, 5.967, 5.886], [0.161, 8.403, 3.424], [9.403, 8.425, 1.446], [1.191, 4.357, 6.72], [5.954, 9.399, 7.593], [1.796, 0.383, 0.131], [4.133, 8.467, 5.9], [1.036, 6.627, 5.188], [0.019, 2.097, 0.406], [3.393, 0.155, 5.863], [8.897, 7.653, 9.939], [3.205, 5.247, 5.255], [5.116, 3.89, 4.191], [2.536, 2.189, 7.278], [2.822, 2.489, 4.614], [4.97, 2.219, 6.126], [7.105, 10.408, 2.63], [0.369, 1.664, 4.479], [1.924, 2.044, 2.297], [10.073, 10.408, 4.93], [1.519, 3.476, 9.396], [9.29, 3.822, 2.259], [7.362, 1.346, 0.788], [6.485, 3.352, 9.922], [3.562, 10.313, 9.909], [0.168, 0.15, 2.359], [7.289, 2.795, 4.618], [6.328, 7.596, 10.232], [8.57, 1.71, 8.964], [6.12, 3.652, 1.606], [3.995, 1.645, 0.699], [4.064, 7.579, 9.452], [8.634, 7.482, 3.753], [2.705, 7.685, 3.361], [2.402, 6.468, 7.474], [0.737, 4.057, 3.456], [5.176, 6.458, 3.955]], "Si": [[0.318, 3.502, 10.528], [10.344, 0.543, 3.776], [1.425, 2.634, 3.777], [4.835, 6.956, 10.714], [1.948, 5.699, 6.173], [6.287, 4.421, 0.14], [5.852, 10.674, 3.647], [1.431, 7.942, 4.299], [8.44, 7.446, 5.339], [1.317, 3.138, 7.785], [0.935, 1.096, 1.294], [10.714, 4.617, 2.237], [7.688, 5.055, 7.109], [9.175, 8.969, 10.88], [4.153, 5.219, 3.951], [6.904, 10.724, 1.054], [9.456, 2.899, 8.43], [6.886, 9.797, 6.384], [7.641, 6.645, 9.883], [2.984, 9.543, 6.194], [9.84, 9.828, 6.433], [5.986, 3.283, 5.431], [3.43, 1.757, 5.995], [9.886, 7.622, 2.728], [3.559, 0.066, 0.484]], "Zr": [[5.454, 9.696, 9.486], [4.255, 2.746, 2.302], [1.083, 10.048, 9.299], [7.822, 2.609, 2.687]]}}, "run_times": ["melt and quench on the learned potential PET-MAD-S 1.6 (with VASP's single points, to correct its pressure), 6 runs (97 to 102 atoms): 4,886 to 8,638 s each on 4 vCPUs (AMD EPYC).", "r²SCAN+rVV10 relaxation in VASP, 6 runs (97 to 102 atoms): 337 to 609 s each on 16 vCPUs (AMD EPYC, Intel Xeon).", "r²SCAN response to a field in VASP, 4 runs (97 to 102 atoms): 1,693 to 2,090 s each on 16 vCPUs (AMD EPYC).", "r²SCAN response to a field in VASP (again, by damped steps, as the Born charges had missed their sum rule), 2 runs (100 to 102 atoms): 2,431 to 2,758 s each on 16 vCPUs (AMD EPYC).", "r²SCAN+rVV10 force constants in VASP, 4 runs (97 to 102 atoms): 463 to 826 s each on 16 vCPUs (AMD EPYC).", "r²SCAN+rVV10 elastic constants in VASP, 6 runs (97 to 102 atoms): 742 to 1,256 s each on 16 vCPUs (AMD EPYC, Intel Xeon).", "HSE06 levels in VASP, 4 runs (97 to 102 atoms): 135 to 471 s each on 16 vCPUs (AMD EPYC).", "r²SCAN optical spectrum in VASP, 4 runs (97 to 102 atoms): 472 to 677 s each on 16 vCPUs (AMD EPYC, Intel Xeon)."]}